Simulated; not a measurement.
{"formula": "BaAg2ThBr8", "space_group": "P-1", "property": "electric field gradients and quadrupole couplings", "method": {"name": "r²SCAN+rVV10", "program": "dft", "known_error": "In our tests on 74 crystals, 83 quadrupole couplings of various elements lay typically 10% from the measured ones, and within 25% four times in five, though small ones can be far off."}, "notes": ["The gradients are for atoms at rest. Vzz is the tensor's principal value of largest size. A coupling is the size of eQVzz/h, for the isotope's tabulated quadrupole moment Q (Stone, IAEA, INDC(NDS)-0833, 2021). A site's number counts its element's sites in the structure's order.", "Spin–orbit coupling is left out, which can move the gradients at and beside Th. In our tests it moved some heavy elements' by next to nothing, and Bi's in Bi₂Se₃ by over half.", "We haven't compared a gradient at Th with measurement, so the known error doesn't cover it.", "The remaining notes are on the crystal's structure and ground state.", "r²SCAN+rVV10 puts Cu's and Ag's filled d levels too high, so such a compound's gap is typically 1 to 2 eV too narrow, and can close."], "caution": "Some of these results are doubtful; see the notes after them.", "structure": {"cell": {"a": 6.62, "b": 7.017, "c": 9.456, "alpha": 69.06, "beta": 90.68, "gamma": 79.51}, "sites": [["Ag", "2i", 0.4723, 0.7085, 0.8089], ["Ba", "1a", 0, 0, 0], ["Th", "1b", 0, 0, 0.5], ["Br", "2i", 0.0781, 0.2834, 0.2064], ["Br", "2i", 0.1253, 0.2354, 0.6614], ["Br", "2i", 0.3963, 0.7527, 0.5271], ["Br", "2i", 0.457, 0.7319, 0.0765]], "relaxed_in": "r²SCAN+rVV10", "starting_structure": "a calculated one from the Alexandria database"}, "values": {"sites": {"Ag": {"Vzz_1e21_V_per_m2": -10.3, "asymmetry": 0.61}, "Ba": {"Vzz_1e21_V_per_m2": 8.68, "asymmetry": 0.5, "isotope": "137Ba", "quadrupole_coupling_size_MHz": 49.5, "highest_NQR_line_MHz": 25.8}, "Th": {"Vzz_1e21_V_per_m2": 16.3, "asymmetry": 0.97, "isotope": "229Th", "quadrupole_coupling_size_MHz": 1227, "highest_NQR_line_MHz": 326}, "Br1": {"Vzz_1e21_V_per_m2": 5.51, "asymmetry": 0.94, "Vzz_axis": "at 22° to its shortest bond (to Th)", "isotope": "79Br", "quadrupole_coupling_size_MHz": 41.1, "highest_NQR_line_MHz": 23.4}, "Br2": {"Vzz_1e21_V_per_m2": -6.44, "asymmetry": 0.74, "Vzz_axis": "at 81° to its shortest bond (to Th)", "isotope": "79Br", "quadrupole_coupling_size_MHz": 48.1, "highest_NQR_line_MHz": 26.1}, "Br3": {"Vzz_1e21_V_per_m2": 14.2, "asymmetry": 0.85, "Vzz_axis": "towards a neighbouring Ag", "isotope": "79Br", "quadrupole_coupling_size_MHz": 106, "highest_NQR_line_MHz": 58.9}, "Br4": {"Vzz_1e21_V_per_m2": 12.5, "asymmetry": 0.58, "Vzz_axis": "along c (towards a neighbouring Ag)", "isotope": "79Br", "quadrupole_coupling_size_MHz": 93.5, "highest_NQR_line_MHz": 49.3}}}, "ground_state": {"method": "r²SCAN+rVV10", "program": "dft", "energy_above_hull_meV_per_atom": 83, "magnetic_order": "none"}, "notes_on_the_results": {"notes": ["By Löwdin's projections, Br2's p orbital along the axis of Vzz holds 1.83 electrons, and the two across it 1.75 each on average; Br3's p orbital along the axis of Vzz holds 1.74 electrons, and the two across it 1.80 each on average; Br4's p orbital along the axis of Vzz holds 1.78 electrons, and the two across it 1.87 each on average. These counts move charge from anions to cations, so they compare only between sites with like neighbours, and to about 0.03 electron. In our tests an imbalance of under 0.2 electron followed the gradient poorly.", "Where the asymmetry is near 1, Vzz's sign and axis say little."]}, "run_times": {"this_property": ["r²SCAN+rVV10 single point with electric field gradients (12 atoms, 120 k-points): 18 s on 16 vCPUs (Intel Xeon).", "r²SCAN+rVV10 single point (12 atoms, 120 k-points): 27 s on 16 vCPUs (Intel Xeon).", "Together these used 12 vCPU-minutes."]}}